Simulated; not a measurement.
{"formula": "La2CoPdO6", "space_group": "P2_1/c", "property": "relaxed structure and formation energy", "method": {"name": "r²SCAN+U (U = 2.3 eV on Co)", "program": "dft", "known_error": "On oxides and halides with a U in our tests, it missed measured formation enthalpies by 0.03 eV per atom and volumes by 1% on average. Its competing phases and elements may have used any of our builds. Put on one zero, their energies agreed within 0.13 meV per atom in nine of ten, but about one magnetic run in fifty ended in another state."}, "notes": ["A learned potential took the relaxation's first steps, and DFT finished it. No distortion of lower symmetry was looked for, except any that an order of spins or orbitals brings, so the crystal may be unstable against one.", "The hull is built from a list of measured and predicted phases of these elements, in the same method. Most of those were relaxed by a learned potential and then loosely by DFT, which in a few left the potential's cell as it was.", "The energies of the metals with a U, and of O₂, F₂ and Cl₂, each have a shift that is fitted to measured formation enthalpies.", "A label such as O1 counts that element's sites, in the structure's order.", "Our list of phases has no other structure of this formula, so none was compared.", "Its gap is called direct or indirect in the zone of the magnetic cell, which is twice as large as the crystal's primitive cell and folds its bands.", "In our tests on oxides, the gap in r²SCAN with a U missed measured ones by 0.5 eV on average, and was about as often too wide as too narrow.", "r²SCAN+U can choose the wrong magnetic order, or give one to a crystal that really has none."], "caution": "Some of these results are doubtful; see the notes after them.", "structure": {"cell": {"a": 5.567, "b": 5.666, "c": 9.663, "beta": 125.21}, "sites": [["La", "4e", 0.24, 0.0439, 0.7501], ["Co", "2a", 0, 0, 0], ["Pd", "2d", 0.5, 0, 0.5], ["O", "4e", 0.1654, 0.2054, 0.4561], ["O", "4e", 0.2484, 0.7121, 0.4537], ["O", "4e", 0.336, 0.0214, 0.2518]], "relaxed_in": "r²SCAN+U (U = 2.3 eV on Co)", "before_relaxation": {"source": "a calculated one from the Alexandria database", "space_group": "P2_1/c", "cell": {"a": 5.562, "b": 5.708, "c": 9.61, "beta": 125.27}, "sites": [["La", "4e", 0.2374, 0.054, 0.7494], ["Co", "2a", 0, 0, 0], ["Pd", "2d", 0.5, 0, 0.5], ["O", "4e", 0.1494, 0.2128, 0.4533], ["O", "4e", 0.2438, 0.6981, 0.4549], ["O", "4e", 0.3307, 0.0225, 0.2422]]}}, "values": {"formation_energy_eV_per_atom": -2.443, "energy_above_hull_meV_per_atom": 0, "band_gap_eV": 1.46, "gap_is_direct": true, "least_direct_gap_eV": 1.46, "density_g_per_cm3": 7.19, "volume_Å3_per_atom": 12.45, "magnetic_order": "antiferromagnetic", "kind_of_order_is_decided_in_this_method": true, "net_moment_μB_per_formula_unit": 0.0, "dimensions_of_bonding": 3, "is_polar": false, "nearest_neighbours_Å": {"Pd–O": 2.02, "Co–O": 2.05, "La–O": 2.4}, "neighbours": {"La": "8 O at 2.40 to 2.80 Å [2 more O at 3.22 to 3.25 Å]", "Co": "6 O (2 at 2.05 and 4 at 2.07 Å) [CoO₆ octahedron]", "Pd": "6 O (4 at 2.02 and 2 at 2.03 Å) [PdO₆ octahedron]", "O1": "1 Pd at 2.02 Å, 1 Co at 2.07 Å (Pd–O–Co 153°) and 3 La (1 at 2.42, 1 at 2.67 and 1 at 2.78 Å)", "O2": "1 Pd at 2.03 Å, 1 Co at 2.07 Å (Pd–O–Co 152°) and 3 La (1 at 2.42, 1 at 2.65 and 1 at 2.80 Å)", "O3": "1 Pd at 2.02 Å, 1 Co at 2.05 Å (Pd–O–Co 152°) and 2 La at 2.40 and 2.52 Å"}, "shortest_distances_of_other_pairs_Å": {"La–Pd": 3.25, "La–Co": 3.25, "La–La": 3.89, "Co–Pd": 3.95}, "lowest_mixture_of_other_formulas": [{"formula": "LaCoO3", "space_group": "R-3c", "share_of_atoms": 0.5, "formation_energy_eV_per_atom": -2.546, "structure_is_from": "the Materials Project"}, {"formula": "La2Pd2O7", "space_group": "Fd-3m", "share_of_atoms": 0.275, "formation_energy_eV_per_atom": -2.114, "structure_is_from": "Alexandria"}, {"formula": "La2Pd2O5", "space_group": "P4_2/m", "share_of_atoms": 0.225, "formation_energy_eV_per_atom": -2.483, "structure_is_from": "the Materials Project"}], "energy_above_that_mixture_meV_per_atom": -30}, "notes_on_the_results": {"notes": ["Through its 8 O, La shares faces with 1 Co and 1 Pd, edges with 4 La, 2 Co and 2 Pd, and corners with 6 La, 1 Co and 1 Pd. Through its 6 O, Co shares faces with 2 La, edges with 4 La, and corners with 2 La and 6 Pd. Through its 6 O, Pd shares faces with 2 La, edges with 4 La, and corners with 2 La and 6 Co.", "The formation energy is relative to double hcp La, Co's fitted energy, fcc Pd (ferromagnetic in r²SCAN, unlike the real metal; the moments lower that metal by about 10 meV per Pd atom) and O₂'s fitted energy.", "Occupations of the d shells' natural orbitals, out of 1 for each spin, with U = 2.3 eV on Co: Co, majority 1.00 × 3, 0.96 × 2 and minority 0.98, 0.97, 0.14 × 2, 0.07.", "The electrons with a U may settle in several states, and this is the lowest that a search found in this cell."]}, "run_times": {"relaxation_and_ground_state": ["The learned potential PET-OMat, first guess at the structure, which DFT may not use (20 atoms): 8 s on 4 vCPUs (AMD EPYC).", "r²SCAN+U single point, 6 runs (20 atoms): from 16 s (36 k-points, light settings) to 52 s (36 k-points, spin-polarised) on 4 vCPUs (AMD EPYC), summing to 3.0 min.", "r²SCAN+U single point, 13 runs: from 11 s (20 atoms, 36 k-points, spin-polarised, light settings) to 69 s (40 atoms, 80 k-points, spin-polarised) on 16 vCPUs (AMD EPYC), summing to 5.6 min.", "r²SCAN+U search for the lowest filling of the orbitals, 2 runs (spin-polarised, light settings): 46 s (40 atoms, 9 k-points) and 97 s (20 atoms, 12 k-points) on 4 vCPUs (AMD EPYC).", "r²SCAN+U relaxation, 3 runs (20 atoms): from 13 s (36 k-points, 6 steps) to 26 s (150 k-points, 7 steps) on 16 vCPUs (AMD EPYC), summing to 65 s.", "r²SCAN+U single point with band energies, 3 runs (40 atoms, 80 k-points, spin-polarised): from 54 s (bands at 10 k-points) to 96 s (bands at 61 k-points) on 16 vCPUs (AMD EPYC), summing to 3.8 min.", "Together these used 3.2 vCPU-hours."]}}